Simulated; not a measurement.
{"formula": "BaCa2Mg", "space_group": "P4/mmm", "property": "relaxed structure and formation energy", "method": {"name": "r²SCAN", "program": "dft", "known_error": "On alloys and other crystals with few anions or none in our tests, it missed measured formation enthalpies by 0.05 eV per atom and volumes by 1.5% on average. Its competing phases and elements may have used any of our builds. Put on one zero, their energies agreed within 0.13 meV per atom in nine of ten, but about one magnetic run in fifty ended in another state."}, "notes": ["A learned potential took the relaxation's first steps, and DFT finished it. No distortion of lower symmetry was looked for, except any that an order of spins or orbitals brings, so the crystal may be unstable against one.", "The hull is built from a list of measured and predicted phases of these elements, in the same method. Most of those were relaxed by a learned potential and then loosely by DFT, which in a few left the potential's cell as it was.", "The states at the Fermi level are averaged over about 0.1 eV.", "The formation energy is relative to bcc Ba, fcc Ca and hcp Mg."], "caution": "Some of these results are doubtful; see the notes after them.", "structure": {"cell": {"a": 3.996, "c": 10.66}, "sites": [["Ba", "1a", 0, 0, 0], ["Ca", "2h", 0.5, 0.5, 0.3128], ["Mg", "1b", 0, 0, 0.5]], "relaxed_in": "r²SCAN", "before_relaxation": {"source": "a calculated one from the Alexandria database", "space_group": "P4/mmm", "cell": {"a": 4.009, "c": 10.397}, "sites": [["Ba", "1a", 0, 0, 0], ["Ca", "2h", 0.5, 0.5, 0.3097], ["Mg", "1b", 0, 0, 0.5]]}}, "values": {"formation_energy_eV_per_atom": -0.005, "energy_above_hull_meV_per_atom": 44, "cohesive_energy_eV_per_atom": 1.98, "band_gap_eV": 0.0, "states_at_fermi_level_per_eV_per_atom": 0.85, "unenhanced_sommerfeld_coefficient_mJ_per_K2_per_mol_of_atoms": 1.99, "density_g_per_cm3": 2.36, "volume_Å3_per_atom": 42.55, "magnetic_order": "antiferromagnetic", "kind_of_order_is_decided_in_this_method": true, "net_moment_μB_per_formula_unit": 0.0, "dimensions_of_bonding": 3, "is_polar": false, "nearest_neighbours_Å": {"Ca–Mg": 3.46, "Ba–Ba": 4.0}, "neighbours": {"Ba": "4 Ba at 4.00 Å and 8 Ca at 4.37 Å [cuboctahedron]", "Ca": "4 Mg at 3.46 Å, 5 Ca (1 at 3.99 and 4 at 4.00 Å) and 4 Ba at 4.37 Å", "Mg": "8 Ca at 3.46 Å [cube]"}, "shortest_distances_of_other_pairs_Å": {"Mg–Mg": 4.0}, "lowest_mixture_of_other_formulas": [{"formula": "CaMg2", "space_group": "P6_3/mmc", "share_of_atoms": 0.375, "formation_energy_eV_per_atom": -0.131, "structure_is_from": "the Materials Project"}, {"formula": "Ca", "share_of_atoms": 0.375}, {"formula": "Ba", "share_of_atoms": 0.25}], "energy_above_that_mixture_meV_per_atom": 44}, "notes_on_the_results": {"notes": ["Another structure of this formula, one from Alexandria in space group P4mm, lies 13 meV per atom below the crystal. That structure has a formation energy of −0.018 eV per atom and 42.6 Å³ per atom, and is listed with 4 atoms in its primitive cell. On its own mesh of k-points, that structure's gap is zero in r²SCAN.", "Only some starts reach its moments, and DFT often gives such a metal moments that the real one lacks, so this one's may not be real."]}, "run_times": {"relaxation_and_ground_state": ["The learned potential PET-MAD, first guess at the structure, which DFT may not use (4 atoms): 8 s on 4 vCPUs (AMD EPYC).", "r²SCAN single point, 9 runs: from 6 s (4 atoms, 196 k-points, light settings) to 28 s (8 atoms, 98 k-points, spin-polarised, light settings) on 4 vCPUs (Intel Xeon), summing to 2.5 min.", "r²SCAN relaxation (4 atoms, 256 k-points, 5 steps): 19 s on 4 vCPUs (Intel Xeon).", "r²SCAN relaxation, 2 runs: 16 s (4 atoms, 1,296 k-points, 4 steps) and 50 s (8 atoms, 648 k-points, spin-polarised, 5 steps) on 16 vCPUs.", "r²SCAN single point with band energies (8 atoms, 648 k-points, bands at 77 k-points, spin-polarised): 67 s on 16 vCPUs (Intel Xeon).", "Together these used 47 vCPU-minutes."]}}